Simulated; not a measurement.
{"formula": "PtGeTe", "space_group": "Pca2_1", "property": "spin–orbit splittings at the band edges", "method": {"name": "r²SCAN with spin–orbit coupling", "program": "dft", "known_error": "In our tests on 11 semiconductors with no atom heavier than tellurium, r²SCAN's split-off energies were typically 5% under the measured ones (in Carrier and Wei, arXiv:cond-mat/0403409), while its gaps are usually too narrow, and its spin splittings have had only one test against measurement (Sakano et al., arXiv:1205.3005)."}, "notes": ["The bands, and so the gap, were made self-consistent with spin–orbit coupling, with no atom moved.", "Coordinates of k are in the reciprocal axes of the conventional cell."], "caution": "The crystal's structure or ground state is in some doubt; see the notes after the results.", "values": {"r²SCAN_gap_without_the_coupling_eV": 0.19, "r²SCAN_gap_with_the_coupling_eV": 0.16, "valence_top_at": "near k = (0.37, 0.35, 0)", "conduction_bottom_at": "near k = (0, 0.1, 0)", "valence_spin_splitting_meV": 120, "conduction_spin_splitting_meV": 37}, "structure": {"cell": {"a": 6.292, "b": 6.343, "c": 6.278}, "sites": [["Pt", "4a", 0.0151, 0.2299, 0], ["Ge", "4a", 0.1254, 0.1173, 0.3688], ["Te", "4a", 0.1194, 0.6372, 0.1133]], "relaxed_in": "r²SCAN", "starting_structure": "a calculated one from the Alexandria database"}, "ground_state": {"method": "r²SCAN", "program": "dft", "energy_above_hull_meV_per_atom": 14, "magnetic_order": "none"}, "notes_on_the_results": {"notes": ["Without the coupling, neither edge is a threefold level that lies clear of the other bands, so no split-off energy is given.", "Spins at the valence edge: the band's two branches lie 120 meV apart. The edge lies 0.199 Å⁻¹ from the zone-boundary point k = (0.5, 0.5, 0), where time reversal makes them meet, and 488 meV higher than the band there. That is more than the splitting, so the edge has been moved by something else, and no linear coefficient describes it.", "Spins at the conduction edge: the band's two branches lie 37 meV apart. The edge lies 0.103 Å⁻¹ from Γ, where time reversal makes them meet, and 49 meV lower than the band there. That is more than the splitting, so the edge has been moved by something else, and no linear coefficient describes it. Close to Γ the band's branches part by 2αk, with α of 0.58 eV Å along [0 1 0], 0.14 along [1 0 0], and next to nothing at right angles to both, which doesn't count as the edge's.", "The remaining notes are on the crystal's structure and ground state.", "The crystal lies 14 meV per atom above another structure of this formula, one built by analogy with a form of PtSiTe, in space group Pbca.", "Without spin–orbit coupling, a narrow gap in r²SCAN of a compound of Sb, Te, Hg or Tl can be too wide as well as too narrow."]}, "run_times": {"this_property": ["r²SCAN+SOC single point with band energies (12 atoms, 54 k-points, with a search for the band edges over many further k-points): 46 s on 16 vCPUs (AMD EPYC)."]}}